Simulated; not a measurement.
{"what": "Modifying a surface, as before an etch: added O, on bare Pt(111)", "coverage": "3 O atoms in the cell, which is 3.7 per nm², or 1/4 for each (1×1) cell of the unreconstructed face", "series": "The coverage changes, through 1, 3, 4, 6, 9, 12, 18 and 24 in the cell.", "method": "Plane-wave PAW DFT in our DFT code, with a smooth cutoff centred on 570 eV, a shifted 4×4 mesh, a dipole correction, and Gaussian smearing of 0.2 eV, extrapolated to zero. Slabs and gases were relaxed in r²SCAN+rVV10. RPBE and rev-vdW-DF2 are single points on the r²SCAN+rVV10 structures and lattice, and of those only rev-vdW-DF2 has dispersion. The cell keeps the untreated lattice, so a modified layer can be strained. Energies have no zero-point, thermal or spin–orbit terms, and none is a barrier. Each slab's energy had a search for lower electronic states, spin-polarised ones included. Each gas is the lowest of a few shapes, in each functional's own lowest spin, which needn't be the measured ground state.", "starting_surface": "Pt₆₀, over 80.1 Å². The slab was cut from the bulk crystal, with 5 atomic layers. The lowest 2 are held at the bulk's places.", "search": "Basin hopping with short anneals, on the learned potentials PET-MAD-XS and PET-MAD-S (1.6), which have no spin, tried 8,134 structures, with the added atoms on the surface, in its bonds and beneath it. The surface's own atoms could move, but none was added or lost. A structure didn't count if a molecule had come off, if two like added atoms had bonded, if one lay among the held atoms, or if it stood over 6 Å above the starting top. DFT calculated 16 of them and relaxed 3, with PET-MAD-S choosing the optimiser's steps. The lowest in this cell needn't be the real surface's form, nor one that it can reach.", "known_errors": "This kind's check against measurements passed for structures, and missed for energies and levels. In r²SCAN+rVV10, 25 bond lengths of adatoms on metals, Si and Ge were off by a mean 1.3% (0.03 Å), and the commonest site was right in all 30 layers, though for I on Ni(100) the lowest structure was a rebuilt one, and not the measured overlayer. It overbound H, O, Cl and I on metals by a mean 12% of the bond to the free atom (0.41 eV in 14 cases, against a mark of 8%), and by 28% in the four with a halogen. On those 14, rev-vdW-DF2 erred by 12% and RPBE by 5%. They take the lowest calculated coverage, which can be below the measured one. In r²SCAN+rVV10, eight changes of a work function, ionisation energy or electron affinity were off by a mean 38% (0.51 eV, against a mark of 25%), and 11 of 12 measured signs were right. The largest error was 87% (2.6 eV), for O on diamond, where the search found a rebuilt layer that the real surface needn't have. Against nine measured enthalpies of reactions among main-group gases, the bare electronic energies were off by a mean 2% (0.16 eV) in r²SCAN+rVV10, 8% in RPBE, 5% in rev-vdW-DF2 and 2% in HSE06. Against four of tungsten's fluorides, which also lack spin–orbit coupling, r²SCAN+rVV10 overbound by a mean 7% (0.9 eV). Removal energies haven't been checked against measurements, and aren't etch rates. They can jump by several eV between coverages, with how well the hole heals. Of about 1,600 whose remaining atoms another calculation also reached, a fifth were over 10% lower with the rest in its lowest known form. RPBE's removal energies can be far below the others'. In one test each on Si, TiN and HfO₂, relaxing the slabs in RPBE at its own volume raised them by 1, 5 and 19% (up to 0.65 eV), which closed under a fifth of that difference. A second search, twice as hard and from another seed, ended over 0.05 eV a cell above or below the first in 3 of 78 plain overlayers, and in 33 of 76 rebuilt layers. Those 33 differed by a median 3% of the mean reaction energy (0.04 eV), and four by over 10%. On the same structures and one k-point, VASP differed from our DFT code by a mean 0.7% in both 173 reaction energies (0.01 eV) and 100 removal energies (0.03 eV).", "doubts": ["Some of these results are doubtful; see the notes after them."], "lowest_structure_in_r²SCAN+rVV10": "The added atoms lie on the surface, and break none of its back bonds.", "reaction_energies_eV (negative is downhill)": [{"reaction": "1/2 O₂(g) → O(surface)", "mean_from_the_starting_surface": {"r²SCAN+rVV10": -1.35, "RPBE": -0.8, "rev-vdW-DF2": -1.28}, "methods_on_its_sign": "they agree", "mean_from_1_to_3_in_the_cell": {"r²SCAN+rVV10": -1.35, "RPBE": -0.8, "rev-vdW-DF2": -1.27}}, {"reaction": "O(g) → O(surface)", "mean_from_the_starting_surface": {"r²SCAN+rVV10": -4.18, "RPBE": -3.7, "rev-vdW-DF2": -4.36}, "methods_on_its_sign": "they agree"}, {"reaction": "H₂O(g) → O(surface) + H₂(g)", "mean_from_the_starting_surface": {"r²SCAN+rVV10": 1.14, "RPBE": 1.56, "rev-vdW-DF2": 1.14}, "methods_on_its_sign": "they agree"}], "taking_off_an_atom": {"about": "The energy to take one atom of the surface into the gas, alone or with ligands from within 5 Å. PET-MAD-S ranked up to 12 unlike atoms that have enough within that reach, mostly with only their own and the nearest others, and DFT relaxed what the easiest of those left behind. That had no further search, so each value is an upper bound on its reaction's energy in this cell. A lone atom was taken from a modified site. Bonds and moves are net changes, since a like atom can drop into the hole. Only these products were tried.", "from_this_surface": [{"leaves_as": "Pt(g)", "its_unpaired_electrons_in_r²SCAN+rVV10": 2, "energy_eV": {"r²SCAN+rVV10": 7.09, "RPBE": 5.44, "rev-vdW-DF2": 6.73}, "methods_on_the_sign": "they agree", "bonds_cut": {"Pt–Pt": 9, "Pt–O": 1}, "atoms_tried": 1, "largest_move_of_the_rest_Å": 0.13}, {"leaves_as": "PtO₂(g)", "its_unpaired_electrons_in_r²SCAN+rVV10": 0, "energy_eV": {"r²SCAN+rVV10": 5.64, "RPBE": 3.1, "rev-vdW-DF2": 4.71}, "methods_on_the_sign": "they agree", "bonds_cut": {"Pt–Pt": 9, "Pt–O": 6}, "its_ligands": "It had none of its 2 ligands, and took 2 from other atoms.", "atoms_tried": 2, "largest_move_of_the_rest_Å": 0.17}], "from_the_starting_surface": [{"leaves_as": "Pt(g)", "its_unpaired_electrons_in_r²SCAN+rVV10": 2, "energy_eV": {"r²SCAN+rVV10": 7.4, "RPBE": 5.82, "rev-vdW-DF2": 7.03}, "methods_on_the_sign": "they agree", "bonds_cut": {"Pt–Pt": 9}, "atoms_tried": 1, "largest_move_of_the_rest_Å": 0.11, "doubts": ["Some of these results are doubtful; see the notes after them."], "notes_on_the_results": {"doubts": ["It's magnetic in r²SCAN+rVV10 (11.0 μB over all atoms) but hardly or not at all in RPBE, so that may be r²SCAN's known excess of magnetism."]}}]}, "the_modified_layer": {"about": "All in r²SCAN+rVV10, as means over each group. For the surface's own atoms, two numbers are the values before and after the modification. Bonds are judged by distance. A back bond joins two of the starting surface's atoms, other than H and terminal groups, and counts as broken once it's 25% longer or another atom has gone into it. ICOHP (more negative for a stronger covalent bond, and not a bond energy) and the bond order ICOBI come from our DFT code's own, still provisional projection, and compare only between bonds of the same elements. Bader's charges are left out where their basins are in doubt. Löwdin's depend on the projection, and show only trends.", "added_atoms": [{"atoms": "3 O, bonded to 3 Pt, in an fcc hollow", "height_over_those_Å": 1.16, "Bader_charge_e": -0.73, "Löwdin_charge_e": -0.63, "O–Pt": {"length_Å": 2.019, "ICOHP_eV": -3.21, "ICOBI": 0.43}}], "lowest_and_highest_added_atom_over_the_starting_top_Å": [1.23, 1.23], "mean_distance_to_the_nearest_like_added_atom_Å": {"O": 5.55}, "the_surface's_atoms": [{"atoms": "9 Pt, bonded to 1 O of the added atoms", "rise_Å": 0.08, "Bader_charge_e": [-0.05, 0.24], "change_of_Löwdin_charge_e": 0.27, "size_of_the_Hirshfeld_moment_μB": [0.18, 0], "back_bonds_an_atom": {"before": 9.0, "kept": 9.0}, "kept_back_bonds": {"to": "Pt", "length_Å": [2.782, 2.793], "ICOHP_eV": [-1.08, -0.97], "ICOBI": [0.184, 0.167]}}], "broken_back_bonds_in_the_cell": 0, "the_cell's_net_and_summed_absolute_moments_μB": {"before": [14.55, 14.5]}}, "levels_eV": {"work_function_before_and_after": {"r²SCAN+rVV10": [5.79, 5.97], "RPBE": [5.5, 5.62], "rev-vdW-DF2": [5.93, 6.04]}, "its_change": {"r²SCAN+rVV10": 0.18, "RPBE": 0.12, "rev-vdW-DF2": 0.11}}, "other_structures": {"others_that_r²SCAN+rVV10_relaxed_to_within_0.01_to_0.2_eV_a_cell": 0, "some_with_other_sites_or_bonds (which needn't be the next lowest)": [{"r²SCAN+rVV10_energy_above_this_one_eV_a_cell": 0.53, "added_atoms": "3 O bonded to 3 Pt. Broken bonds of the surface's own: 12. New ones: 12."}]}, "structure": {"about": "Relaxed in r²SCAN+rVV10, in Cartesian Å, and without its 36 deepest atoms.", "cell": [[9.615, 0.0, 0.0], [-4.807, 8.327, 0.0], [0.0, 0.0, 29.0]], "added": ["O 7.21 4.16 12.29", "O 2.40 1.39 12.29", "O 2.40 6.94 12.29"], "others": ["Pt -0.75 4.16 11.13", "Pt 4.06 1.38 11.13", "Pt 4.06 6.94 11.13", "Pt 6.38 5.59 11.13", "Pt 1.57 2.82 11.13", "Pt 6.38 0.04 11.13", "Pt -3.23 8.28 11.13", "Pt 1.57 5.50 11.13", "Pt 6.38 2.73 11.13", "Pt 8.81 1.38 11.00", "Pt -0.80 6.94 11.00", "Pt 4.00 4.16 11.00", "Pt 5.61 6.94 8.89", "Pt 0.80 4.16 8.89", "Pt 5.61 1.39 8.89", "Pt -1.61 5.55 8.76", "Pt 3.20 2.77 8.76", "Pt 3.20 8.32 8.76", "Pt 0.80 1.39 8.75", "Pt 8.01 2.78 8.75", "Pt 0.80 6.94 8.75", "Pt -1.60 8.33 8.75", "Pt 5.61 4.16 8.75", "Pt 3.20 5.55 8.75"]}, "notes_on_the_results": {"doubts": ["Of the starting surface: It's magnetic in r²SCAN+rVV10 (14.5 μB over all atoms) but hardly or not at all in RPBE, so that may be r²SCAN's known excess of magnetism."]}, "run_times": ["r²SCAN+rVV10 relaxation of the starting surface in our DFT code, with other functionals' single points (60 atoms): 2,117 s on 16 vCPUs (AMD EPYC).", "r²SCAN+rVV10 relaxations of a gas in our DFT code, with other functionals' single points, 6 runs (1 to 3 atoms): 29 to 1,999 s each on 8 vCPUs (AMD EPYC).", "relaxations with the treatment undone, on the learned potential PET-MAD-S (1.6): 34 s on 32 vCPUs (AMD EPYC).", "r²SCAN+rVV10 relaxations of the surfaces that products leave behind, in our DFT code, with other functionals' single points, 2 runs (59 to 60 atoms): 1,170 to 3,306 s each on 32 vCPUs (AMD EPYC).", "basin hopping on the learned potentials PET-MAD-XS and PET-MAD-S (1.6), 2 runs (63 atoms): 582 to 618 s each on 16 vCPUs (AMD EPYC).", "r²SCAN+rVV10 relaxations of a coverage's candidates in our DFT code, with other functionals' single points (63 atoms): 9,122 s on 32 vCPUs (AMD EPYC)."]}